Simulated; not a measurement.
{"formula": "BaSi2O5", "space_group": "Pnma", "property": "surface energy and band edges", "of": {"face": "(2 1 0)", "termination": "half a plane of O, with O at 0.65 Å and Ba at 0.79 Å beneath it as cut"}, "method": {"name": "r²SCAN on a slab, with HSE06 for the band edges that are marked so", "program": "dft", "known_error": "In our tests on ten faces, ionisation energies were on average 0.4 eV off in HSE06 and 0.8 in r²SCAN, and up to 1.1 and 1.7 too low (MgO), and seven faces' affinities 0.3 and 0.4 eV off on average, and up to 0.9 and 1.2; the surface energy is untested."}, "notes": ["The band edges are the crystal's own, and leave out the face's states in the gap.", "The cut leaves half of one plane on each side, and a face that ends in a whole plane can have very different values.", "The cut breaks 12.6 Ba–O (2.73 to 3.07 Å) and 4.2 Si–O (1.64 Å) bonds per nm², for the two new faces together.", "The slab is bare and stoichiometric. A learned potential (PET-OMat) chose its cut and starting positions, from which r²SCAN relaxed it, with its middle held. A reconstruction may have been missed.", "The remaining notes are on the crystal's structure and ground state.", "The gap in r²SCAN is typically 20 to 30% too narrow, by our tests."], "caution": "Some of these results are doubtful; see the notes after them.", "structure": {"cell": {"a": 13.557, "b": 7.7, "c": 4.633}, "sites": [["Ba", "4c", 0.0437, 0.25, 0.2152], ["Si", "8d", 0.1834, 0.5481, 0.6378], ["O", "4c", 0.3384, 0.25, 0.0448], ["O", "8d", 0.0865, 0.0375, 0.7619], ["O", "8d", 0.219, 0.0541, 0.3459]], "relaxed_in": "r²SCAN", "starting_structure": "a measured one from the Crystallography Open Database", "slab": {"atoms": 128, "thickness_A": 20.4, "surface_cell": {"a": 4.63, "b": 20.52, "gamma": 90.0}}}, "values": {"surface_energy_J_per_m2": 1.41, "ionisation_energy_eV": 7.3, "electron_affinity_eV": 1.81, "ionisation_energy_hse06_eV": 8.11, "electron_affinity_hse06_eV": 1.51, "gap_at_face_eV": 4.17, "filled_surface_states_above_valence_top_eV": 0.6, "empty_surface_states_below_conduction_bottom_eV": 0.73, "tensile_surface_stress_averaged_over_directions_N_per_m": 0.2, "outer_atoms_move_out_from_slab_middle_A": {"O": -0.1}}, "ground_state": {"method": "r²SCAN", "program": "dft", "energy_above_hull_meV_per_atom": 0, "magnetic_order": "none"}, "notes_on_the_results": {"notes": ["Those states suggest that broken Si–O bonds are left dangling, and a face that rebonds can have a far lower energy and other band edges.", "The surface stress isn't converged with thickness: a thinner slab gives -0.1 N/m."]}, "run_times": {"this_property": ["The learned potential PET-OMat, first guess at the structure, which DFT may not use (32 atoms): 10 s on 4 vCPUs (Intel Xeon).", "The learned potential PET-OMat, screening and relaxations of candidate slabs, 3 runs (at most 128 atoms): from 3.0 min (1 face) to 9.0 min (14 faces) on 16 vCPUs, summing to 16 min.", "r²SCAN relaxation in a fixed cell, 6 runs (cell with vacuum): from 37 s (32 atoms, 12 k-points, 7 steps) to 15 min (96 atoms, 8 k-points, 19 steps) on 16 vCPUs (AMD EPYC), summing to 42 min.", "r²SCAN single point, 8 runs (cell with vacuum): from 7 s (32 atoms, 15 k-points) to 89 s (128 atoms, 5 k-points) on 16 vCPUs (AMD EPYC), summing to 5.5 min.", "r²SCAN single point, 4 runs (32 atoms): from 21 s (25 k-points) to 33 s (40 k-points) on 4 vCPUs (AMD EPYC), summing to 1.8 min.", "r²SCAN single point with band energies, 3 runs (cell with vacuum): from 46 s (64 atoms, 15 k-points, bands at 22 k-points) to 9.2 min (128 atoms, 5 k-points, bands at 13 k-points) on 16 vCPUs, summing to 13 min.", "r²SCAN single point with band energies, 2 runs (32 atoms, bands at 1 k-point): 24 s (20 k-points) and 26 s (18 k-points) on 4 vCPUs (Intel Xeon).", "HSE06 single point with band energies (32 atoms, 18 k-points, bands at 1 k-point): 2.3 min on 16 vCPUs (Intel Xeon).", "HSE06 single point, 2 runs (cell with vacuum): 1.8 min (32 atoms, 6 k-points) and 7.7 min (64 atoms, 3 k-points) on 16 vCPUs (AMD EPYC).", "HSE06 single point (96 atoms, 3 k-points, cell with vacuum): 12 min on 32 vCPUs (AMD EPYC).", "Together these used 30 vCPU-hours.", "These runs were for 3 cuts of its faces together."]}}